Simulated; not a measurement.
{"formula": "Cd2ZnS3", "space_group": "Imm2", "property": "point defect", "of": {"defect": "In on Cd's site"}, "method": {"name": "DD-RSH-CAM supercell at one k-point, with the atoms held where r²SCAN left them after a search in PBEsol, and corrected for its size", "program": "VASP 6.6.1, with our DFT code for the band gap and the permittivities, and pydefect 0.10.1 for the correction", "known_error": "Seventeen donors' levels were 0.19 eV from measured ones on average, but the six deeper than 0.1 eV were 0.4 off and the worst 1.7."}, "notes": ["Charges from +1 to −1 were calculated, in a supercell of 48 atoms whose images lie 9.9 Å apart. There, at one mean-value k-point, away from Γ, VASP relaxed twelve defect structures with PBEsol, and then, with r²SCAN, the best at each charge that the defect held. A relaxation stops, often at its first step in the second functional, once it is predicted to gain under 4 meV more in the first or 8 meV in the second, and that gain is counted. One that runs out of steps may have up to 50 meV left. The size correction (after Kumagai and Oba) uses a static permittivity of 8.9 to 9.2 by axis.", "Only the nearest neighbours are listed, so longer bonds may be left out.", "A shallow level's depth isn't the hybrid's own, since the model takes its mass and permittivity from the study in r²SCAN.", "The remaining notes are on the crystal's structure and ground state.", "The gap in r²SCAN is typically 20 to 30% too narrow, by our tests."], "values": {"host_band_gap_eV": 2.96, "stable_charges": [1, 0], "transition_levels": [{"charges": "+1/0", "above_valence_band_eV": 2.93, "below_conduction_band_eV": 0.03, "kind": "shallow donor"}]}, "structure": {"cell": {"a": 4.013, "b": 12.119, "c": 5.743}, "sites": [["Cd", "4d", 0, 0.3368, 0], ["Zn", "2a", 0, 0, 0.0013], ["S", "2b", 0, 0.5, 0.7219], ["S", "4d", 0, 0.1578, 0.7689]], "relaxed_in": "r²SCAN", "starting_structure": "a calculated one from the Alexandria database"}, "ground_state": {"method": "r²SCAN", "program": "our DFT code", "energy_above_hull_meV_per_atom": 12, "magnetic_order": "none"}, "notes_on_the_results": {"notes": ["VASP then ran DD-RSH-CAM on three of the defect's structures and on the perfect cell, with the atoms held. Those are the states that were stable in r²SCAN or might become so, and the hybrid hasn't tested any other charge. The valence-band top is the perfect cell's highest level, moved by r²SCAN's step from its k-point to the true top, and the gap of 3.0 eV is DD-RSH-CAM's by our DFT code. DD-RSH-CAM's share of exact exchange falls from 100% at short range to 18% at long range, which is the inverse of the crystal's electronic permittivity, and is half way between at 0.4 Å.", "As the Fermi level rises through the gap, the defect's charge goes from +1 to 0. (+1/0) is shallow: no deeper state of its electron was found, and a hydrogen-like model with a calculated band mass of 0.18 free-electron masses binds it by roughly 0.029 eV. No negative state was found to be stable in the gap (though the crossing (+1/−1) lies only 0.38 eV inside the conduction band).", "Counting from the valence-band top, the study from r²SCAN's energies, in HSE06's gap of 2.4 eV, has (+1/0) shallow, about 0.029 eV from the conduction-band bottom by a hydrogen-like model.", "At a charge of +1, it has 4 S at 2.49 Å, where Cd had 4 S at 2.54 Å."]}, "run_times": {"this_property": ["Our DFT code, r²SCAN DFPT permittivity and Born charges with their ground state (6 atoms, 120 k-points, 540-point k-mesh for the density and further k-points of its own for the field's response): 31 s on 16 vCPUs (AMD EPYC).", "Our DFT code, RPA@r²SCAN dielectric matrix at one q-point with its ground state (6 atoms, 9 k-points, 1,254 empty bands, 150 eV screening cutoff): 55 s on 16 vCPUs (Intel Xeon).", "Our DFT code, DD-RSH-CAM single point (6 atoms, 72 k-points): 26 s on 16 vCPUs (Intel Xeon).", "Our DFT code, r²SCAN single point (6 atoms, 64 k-points): 4 s on 4 vCPUs (Intel Xeon 6975P-C).", "Our DFT code, HSE06 single point (6 atoms, 72 k-points): 13 s on 16 vCPUs (AMD EPYC).", "Our DFT code, r²SCAN single point with band energies (6 atoms, 135 k-points, bands at 4 k-points): 7 s on 4 vCPUs (Intel Xeon 6975P-C).", "Our DFT code, r²SCAN DFPT Γ-point phonons, permittivity and Born charges with their ground state (6 atoms, 120 k-points, 540-point k-mesh for the density and further k-points of its own for the field's response): 2.2 min on 4 vCPUs (Intel Xeon 6975P-C).", "pydefect, finite-size charge corrections, 19 runs: 1 to 3 s each on 4 vCPUs (AMD EPYC), summing to 35 s.", "Its runs, timed or not, include those on the perfect crystal, and the semilocal search for the defect's structures."]}}